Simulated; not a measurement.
{"material": "amorphous Ge₃₁As₁₉Se₅₀", "family": "infrared chalcogenide glasses", "design": {"base": "Se", "second": "As", "second_percent": 19, "third": "Ge", "third_percent": 31, "fourth": null, "fourth_percent": 0}, "nominal_atomic_percent": {"As": 19.0, "Ge": 31.0, "Se": 50.0}, "method": "A learned potential (a NEP) cooled 6 melts of about 100 atoms (starting temperature 1200 K) at 0.7 K/ps, under 0.3 GPa, and another, PET-MAD, annealed them. r²SCAN+rVV10 then relaxed each glass's atoms and volume at 0 K. The melts were cooled under a load, which was chosen to bring six trial glasses near their measured densities. So fast a quench leaves more disorder than a real glass has, and the composition may really crystallise or unmix. VASP then calculated the cells in r²SCAN+rVV10 at one k-point, without spin. A cell counts as relaxed if no force is over 0.15 eV/Å. A learned potential proposes how the ions follow a strain or a field, and directions in which it slides are pinned. That can leave one cell's modulus a fifth too high. The moduli are Voigt's averages, an upper bound. Neighbours are counted within 0.4 Å of the sum of their covalent radii but not across four-membered rings, and their means are over the atoms. The mean bond length averages each kind of bond's median. The formation energy is from the elements' crystals and molecules, whose runs had their own cutoff and k-meshes, with no correction. The electrons' responses are plain r²SCAN's. The spectrum is of independent electrons on a finer mesh, with the empty bands raised by HSE06's shift. Tauc's line is fitted where α is 100,000 to 400,000 per cm. The index is at 1550 nm, from that spectrum alone. The index leaves out the defects' absorption, below the Tauc gap or under 0.25 eV in r²SCAN. A nearly gapless cell's index can be a fifth from the others'.", "check_against_measurements": {"summary": "Against measurements on chalcogenide films and glasses, this method's mean error, and its root-mean-square error in a change, were: density 3% low and 4% (32 cases, and 1 with no value); Young's modulus 14% low and 20% (32 cases); index 7% high and 11% (18 cases); dielectric constant κ 4% high and 24% (8 cases, and 2 with no value); Tauc gap 22% low and 29% (27 cases). Over amorphous materials of all sorts, they were 1% high and 2% for 50 bond lengths, and 1% high and 13% for 53 coordination numbers. Between like materials the Tauc gap did no better than predicting no change. There were too few cases to judge dielectric constant κ. No formation energy or thermal conductivity was compared.", "properties": {"density": {"bar": "met", "least_change_taken_as_resolved": "10%"}, "Young's modulus": {"bar": "missed, with an error in a change of 20%, against a bar of 13% and 44% for predicting no change", "least_change_taken_as_resolved": "22%"}, "refractive index": {"bar": "missed, with an error in a change of 11%, against a bar of 3.5% and 22% for predicting no change", "least_change_taken_as_resolved": "13%"}, "mean bond length": {"bar": "missed, with an error in a change of 2.7% among films, against a bar of 2% and 22% for predicting no change", "least_change_taken_as_resolved": "4%"}, "mean coordination number": {"bar": "missed, with an error in a change of 13% (15% among films), against a bar of 10% and 69% for predicting no change", "least_change_taken_as_resolved": "17%"}}, "failed": {"Tauc gap, between like materials": "an error in a change of 29%, against a bar of 9% and 24% for predicting no change"}}, "remarks": ["Tauc's line is fitted to the cells' mean r²SCAN spectrum of independent electrons, raised by that much, where α is 100,000 to 400,000 cm⁻¹."], "density_g_per_cm3": {"mean": 4.528, "standard_error": 0.034, "cells": 6}, "youngs_modulus_gpa": {"mean": 23.718, "standard_error": 1.13, "cells": 6}, "refractive_index": {"mean": 3.092, "standard_error": 0.068, "cells": 4}, "static_dielectric_constant": {"mean": 12.986, "standard_error": 0.82, "cells": 4}, "tauc_gap_ev": {"mean": 1.109, "standard_error": 0.086, "cells": 4}, "mean_coordination": {"mean": 2.793, "standard_error": 0.006, "cells": 6}, "mean_bond_length_angstrom": {"mean": 2.425, "standard_error": 0.004, "cells": 6}, "formation_energy_ev_per_atom": {"mean": -0.11, "standard_error": 0.003, "cells": 6}, "reuss_lower_bound_on_youngs_modulus_gpa": 21.597, "neighbours": {"As": {"As": {"number": 1.105, "median_distance_angstrom": 2.497}, "Ge": {"number": 0.974, "median_distance_angstrom": 2.488}, "Se": {"number": 0.939, "median_distance_angstrom": 2.415}}, "Ge": {"As": {"number": 0.597, "median_distance_angstrom": 2.488}, "Ge": {"number": 0.269, "median_distance_angstrom": 2.532}, "Se": {"number": 2.86, "median_distance_angstrom": 2.401}}, "Se": {"As": {"number": 0.357, "median_distance_angstrom": 2.415}, "Ge": {"number": 1.773, "median_distance_angstrom": 2.401}}}, "spectrum": {"note": "Near and below the gap it includes the defect states that so fast a quench leaves.", "photon_energy_ev": [0.1, 0.6, 1.1, 1.6, 2.1, 2.6, 3.1, 3.6, 4.1], "epsilon_2": [0.0, 0.007, 0.949, 2.116, 4.249, 6.302, 7.654, 8.791, 9.727]}, "notes_on_the_results": {"remarks": ["HSE06's highest filled and lowest empty levels at Γ, which may be a defect's, lie 0.94, 1.17, 0.79, 1.29 eV apart in the cells. It puts the six levels on each side of the gap 0.42 eV further apart, on average, than r²SCAN does.", "The cells' own indices are 3.078, 2.921, 3.251, 3.109, and those cells' mean density is 4.550 g/cm³."]}, "run_times": ["melt and quench on a learned NEP in LAMMPS, and an anneal on PET-MAD-S 1.6, 6 runs (96 to 104 atoms): 944 to 1,083 s each on 4 vCPUs (AMD EPYC).", "r²SCAN+rVV10 relaxation in VASP, 6 runs (96 to 104 atoms): 519 to 1,645 s each on 16 vCPUs (AMD EPYC, Intel Xeon).", "r²SCAN response to a field in VASP, 4 runs (96 to 104 atoms): 1,983 to 3,139 s each on 16 vCPUs (AMD EPYC).", "r²SCAN+rVV10 force constants in VASP, 4 runs (96 to 104 atoms): 360 to 1,932 s each on 16 vCPUs (AMD EPYC, Intel Xeon).", "r²SCAN+rVV10 elastic constants in VASP, 6 runs (96 to 104 atoms): 647 to 1,002 s each on 16 vCPUs (AMD EPYC, Intel Xeon).", "HSE06 levels in VASP, 4 runs (96 to 104 atoms): 138 to 242 s each on 16 vCPUs (AMD EPYC, Intel Xeon).", "r²SCAN optical spectrum in VASP, 4 runs (96 to 104 atoms): 487 to 743 s each on 16 vCPUs (AMD EPYC, Intel Xeon)."]}